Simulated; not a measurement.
{"formula": "HgSe", "space_group": "P3_221", "property": "point defect", "of": {"defect": "Li on Hg's site"}, "method": {"name": "HSE06 supercell at one k-point, with the atoms held where r²SCAN+rVV10 left them after a search in PBEsol, and corrected for its size", "program": "VASP 6.6.1, with our DFT code for the band gap and the permittivities, and pydefect 0.10.1 for the correction", "known_error": "Only two deep acceptors' levels were checked, which were 0.06 and 0.13 eV deeper than measured."}, "notes": ["Charges from +1 to −1 were calculated, in a supercell of 54 atoms whose images lie 12.3 Å apart. There, at one mean-value k-point, away from Γ, VASP relaxed ten defect structures with PBEsol, and then, with r²SCAN+rVV10, the best at each charge that the defect held. A relaxation stops, often at its first step in the second functional, once it is predicted to gain under 4 meV more in the first or 8 meV in the second, and that gain is counted. One that runs out of steps may have up to 50 meV left. The size correction (after Kumagai and Oba) uses a static permittivity of 20 to 29 by axis.", "This Li has no valence electron left to give once the defect's charge is −1, so at +1 the further holes are on the host's atoms. Only the nearest neighbours are listed, so longer bonds may be left out.", "The remaining notes are on the crystal's structure and ground state.", "Without spin–orbit coupling, a narrow gap in r²SCAN+rVV10 of a compound of Sb, Te, Hg or Tl can be too wide as well as too narrow."], "caution": "Some of these results are doubtful; see the notes after them.", "values": {"host_band_gap_eV": 1.42, "stable_charges": null, "transition_levels": [{"charges": "+1/-1", "above_valence_band_eV": null, "below_conduction_band_eV": null}]}, "structure": {"cell": {"a": 4.299, "c": 9.793}, "sites": [["Hg", "3a", 0.3041, 0, "2/3"], ["Se", "3b", 0.4857, 0, "1/6"]], "relaxed_in": "r²SCAN+rVV10", "starting_structure": "a calculated one from the Materials Project"}, "ground_state": {"method": "r²SCAN+rVV10", "program": "our DFT code", "energy_above_hull_meV_per_atom": 0, "magnetic_order": "none"}, "notes_on_the_results": {"notes": ["VASP then ran HSE06 on two of the defect's structures and on the perfect cell, with the atoms held. Those are the states that were stable in r²SCAN or might become so, and the hybrid hasn't tested any other charge. The valence-band top is the perfect cell's highest level, moved by r²SCAN's step from its k-point to the true top, and the gap of 1.4 eV is HSE06's by our DFT code. These values leave out spin–orbit coupling, which narrows the ground state's gap by 0.02 eV.", "As the Fermi level rises through the gap, the defect's charge seems to go from +1 to −1. (+1/−1) isn't settled: at a charge of 0, the search for a trapped hole found only one that has at most a quarter of its orbital on any one atom, and whose depth this method can't give. Whatever that state's energy, the charges +1 and −1 cross 0.44 eV above the valence-band top and 0.98 eV below the conduction-band bottom, so the acceptor level is at least that deep. The charge of +1 may not be stable at all, since the state at a charge of 0 may lie lower.", "Counting from the valence-band top, the study from r²SCAN+rVV10's energies, in the same gap, has (+1/−1) unsettled at 0.30 eV.", "At a charge of −1, it has 4 Se at 2.57 to 2.85 Å, where Hg had 2 Se at 2.52 Å, and lies 0.4 Å off the site. At a charge of +1, it has 5 Se at 2.56 to 3.08 Å, where Hg had 3 Se at 2.52 to 3.12 Å, and lies 0.7 Å off the site, and 2 Hg atoms have moved 0.7 to 1.0 Å off their sites, and two Se have formed a bond of 2.39 Å."]}, "run_times": {"this_property": ["Our DFT code, r²SCAN single point, 2 runs (6 atoms): 6 s (81 k-points) and 8 s (243 k-points) on 4 vCPUs.", "Our DFT code, r²SCAN single point with band energies, 5 runs (6 atoms): from 3 s (81 k-points, bands at 19 k-points) to 16 s (81 k-points, bands at 69 k-points) on 4 vCPUs, summing to 39 s.", "Our DFT code, HSE06 single point with band energies (6 atoms, 144 k-points, bands at 2 k-points): 47 s on 16 vCPUs (AMD EPYC).", "Our DFT code, r²SCAN DFPT Γ-point phonons, permittivity and Born charges with their ground state (6 atoms, 196 k-points, further k-points of its own for the field's response): 79 s on 4 vCPUs (AMD EPYC 9R45).", "pydefect, finite-size charge corrections, 14 runs: 2 to 4 s each on 4 vCPUs, summing to 35 s.", "Its runs, timed or not, include those on the perfect crystal, and the semilocal search for the defect's structures."]}}